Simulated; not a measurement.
{"formula": "C8H6ClNO", "space_group": "P2_1/c", "property": "band gap", "method": {"name": "HSE06, without phonons or spin–orbit coupling, but for the values that name the coupling", "program": "dft", "known_error": "In our tests on crystals of molecules or rare-gas atoms, HSE06's gap was 2 to 4.6 eV narrower than our G₀W₀'s and 3.8 narrower than one measured band gap, though 0.3 above one edge of absorption."}, "notes": ["Coordinates of k are in the reciprocal axes of the conventional cell."], "caution": "The crystal's structure or ground state is in some doubt; see the notes after the results.", "structure": {"cell": {"a": 3.97, "b": 12.295, "c": 14.463, "beta": 91.89}, "sites": [["C", "4e", 0.0143, 0.1018, 0.1505], ["C", "4e", 0.0772, 0.5468, 0.2708], ["C", "4e", 0.0784, 0.7099, 0.3674], ["C", "4e", 0.0602, 0.2417, 0.0414], ["C", "4e", 0.2582, 0.6065, 0.2074], ["C", "4e", 0.2637, 0.7344, 0.8036], ["C", "4e", 0.2469, 0.14, 0.0127], ["C", "4e", 0.3525, 0.714, 0.2217], ["H", "4e", -0.0109, 0.5374, 0.7414], ["H", "4e", 0.1331, 0.7388, 0.0118], ["H", "4e", 0.233, 0.189, 0.5449], ["H", "4e", 0.3267, -0.0108, 0.0763], ["H", "4e", 0.3437, 0.6512, 0.8166], ["H", "4e", 0.4964, 0.7565, 0.1707], ["O", "4e", 0.41, 0.1276, 0.9426], ["N", "4e", 0.2035, 0.0628, 0.0784], ["Cl", "4e", 0.3758, 0.542, 0.1059]], "relaxed_in": "r²SCAN+rVV10", "starting_structure": "a measured one from the Crystallography Open Database"}, "values": {"band_gap_eV": 4.19, "gap_type": "direct", "valence_top_at": "zone-boundary point k = (0.5, 0, 0)", "conduction_bottom_at": "zone-boundary point k = (0.5, 0, 0)", "least_direct_gap_eV": 4.19, "band_gap_with_spin_orbit_eV": 4.19}, "ground_state": {"method": "r²SCAN+rVV10", "program": "dft", "energy_above_hull_meV_per_atom": 254, "band_gap_eV": 3.42, "magnetic_order": "none"}, "notes_on_the_results": {"notes": ["Spin–orbit coupling doesn't change the gap in r²SCAN on this structure, and so is taken not to change HSE06's.", "The remaining notes are on the crystal's structure and ground state.", "Its cell's a ends 7% shorter than in the measured structure from which it began. The calculation leaves out thermal and zero-point expansion."]}, "run_times": {"this_property": ["HSE06 single point with band energies (68 atoms, 10 k-points, bands at 6 k-points): 34 s on 32 vCPUs (Intel Xeon).", "r²SCAN single point, 2 runs (68 atoms): 11 s (56 k-points) and 13 s (12 k-points) on 16 vCPUs.", "r²SCAN single point with band energies, 3 runs (68 atoms, 12 k-points): from 8 s (bands at 17 k-points) to 22 s (bands at 20 k-points) on 16 vCPUs, summing to 45 s.", "r²SCAN+SOC single point with band energies (68 atoms, 12 k-points, with a search for the band edges over many further k-points): 43 s on 16 vCPUs (AMD EPYC).", "Together these used 48 vCPU-minutes.", "Of these, the runs added for a study of the band edges with spin–orbit coupling (methods run: r²SCAN, r²SCAN+SOC) used 30 vCPU-minutes.", "A calculation may also rest on runs that weren't added for it."]}}